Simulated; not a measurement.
{"series": "A molecule parts over two of the surface's atoms (the etchant: HCl; the proton's relay: none; the earlier steps: 1 × HCl on one anion; the atoms to which its halves are drawn: a cation and OH)", "what_changes": "the surface and its site", "about": "These values are gathered from the members' own records, and the series may have further members that aren't given here. A pair of members is compared in the methods that have both. The methods disagree on it if two put it in opposite orders, each by more than any stated margin, and it's otherwise too close to tell if one is within that margin. Signs are counted likewise. A percentage is null where the mean size is within the margin. Agreement between methods doesn't show that they're right.", "quantities": [{"quantity": "the barrier from the lowest earlier minimum on the surface to the saddle, in eV", "methods_and_checks": ["Plane-wave PAW DFT on slabs in VASP 6.6.1, with no zero-point terms. A learned potential proposed the structures, r²SCAN+rVV10 converged them, and any other method is a single point on those. This sort of step hasn't been checked against measurements. Where 17 saddles from the same search were set against experiments, mostly for small molecules on silicon and metals, r²SCAN+rVV10's energy from the gas was off by 0.38 eV on average (70% of their mean size), and too low in 16. These checks, and any counts of repeated searches, are from calculations in our DFT code, another code. The quickest 26 of 28 steps that were searched afresh in both codes had the same sort of outcome, though in one a search found only a part of the path. Their r²SCAN+rVV10 barriers and other energies differed by a mean 0.018 eV (under 2%), and by at most 0.05 eV but for two reaction energies (0.13 and 0.28 eV), whose searches probably found different products. The other 2 weren't compared. RPBE has no dispersion term, so can put a state that dispersion binds, as it does a large adsorbed molecule, far too high. The methods' agreement is therefore also counted without it."], "members": [{"member": "bare Cu₂O(111); Cu and OH", "note": "Its own record lists a doubt. Its path starts after some of the surface's atoms have changed their bonds, whose barrier wasn't calculated.", "r²SCAN+rVV10": 0.01, "HSE06-D3(BJ)": 0.01, "rev-vdW-DF2": 0.0, "RPBE": -0.01}, {"member": "bare MgO(100); Mg and OH", "r²SCAN+rVV10": 1.05, "HSE06-D3(BJ)": 1.04, "rev-vdW-DF2": 1.02, "RPBE": 0.96}, {"member": "bare amorphous Al₂O₃; Al and OH", "note": "Its own record lists a doubt. It counts from the gas bound at another site. It's at O71, which its earlier steps chose, so other members may be at other sites of the glass.", "r²SCAN+rVV10": 0.59, "HSE06-D3(BJ)": 0.6, "rev-vdW-DF2": 0.65, "RPBE": 0.66}, {"member": "bare bixbyite In₂O₃(111); In and OH", "note": "No path was found."}, {"member": "bare bixbyite Y₂O₃(111); Y and OH", "note": "Its own record lists a doubt. It counts from the gas bound at another site. It counts from an adsorbed form off the path, and 0.34 eV of it in r²SCAN+rVV10 is only the rise from there to the path's start.", "r²SCAN+rVV10": 0.81, "HSE06-D3(BJ)": 0.77, "rev-vdW-DF2": 0.82, "RPBE": 0.77}, {"member": "bare hexagonal La₂O₃(0001); La and OH", "note": "No path was found."}, {"member": "bare monoclinic ZrO₂(001); Zr and OH", "note": "Its own record lists a doubt. It counts from a form of the surface 0.24 eV below the prepared one.", "r²SCAN+rVV10": 0.39, "HSE06-D3(BJ)": 0.47, "rev-vdW-DF2": 0.38, "RPBE": 0.46}, {"member": "bare rutile GeO₂(110); Ge and OH", "note": "Its own record lists a doubt.", "r²SCAN+rVV10": 0.09, "HSE06-D3(BJ)": 0.12, "rev-vdW-DF2": 0.09, "RPBE": 0.18}, {"member": "bare rutile SnO₂(110); Sn and OH", "note": "A path with no barrier was found."}, {"member": "bare wurtzite ZnO(10-10); Zn and OH", "note": "No path was found."}, {"member": "bare α-Al₂O₃(1-102); Al and OH", "note": "Its own record lists a doubt. It counts from an adsorbed form off the path, and 0.54 eV of it in r²SCAN+rVV10 is only the rise from there to the path's start. Its path starts after some of the surface's atoms have changed their bonds, whose barrier wasn't calculated.", "r²SCAN+rVV10": 1.0, "HSE06-D3(BJ)": 0.95, "rev-vdW-DF2": 0.95, "RPBE": 0.83}, {"member": "bare β-Ga₂O₃(010); Ga and OH", "note": "Its own record lists a doubt.", "r²SCAN+rVV10": 0.15, "HSE06-D3(BJ)": 0.2, "rev-vdW-DF2": 0.16, "RPBE": 0.29}], "agreement": {"margin": 0.03, "all methods but RPBE": {"on_each_member's_sign": {"agree": 7, "disagree": 0, "too_close_to_tell": 1}, "on_each_pair's_order": {"agree": 28, "disagree": 0}}, "all methods": {"on_each_member's_sign": {"agree": 7, "disagree": 0, "too_close_to_tell": 1}, "on_each_pair's_order": {"agree": 28, "disagree": 0}}, "HSE06-D3(BJ) against r²SCAN+rVV10": {"on_each_member's_sign": {"agree": 7, "disagree": 0, "too_close_to_tell": 1}, "on_each_pair's_order": {"agree": 28, "disagree": 0}, "mean_difference": 0.00875, "mean_absolute_difference_as_percent_of_the_mean_size": 6.6, "mean_absolute_difference_in_changes_between_members_as_percent_of_their_mean_size": 10.6}, "rev-vdW-DF2 against r²SCAN+rVV10": {"on_each_member's_sign": {"agree": 7, "disagree": 0, "too_close_to_tell": 1}, "on_each_pair's_order": {"agree": 28, "disagree": 0}, "mean_difference": -0.0025, "mean_absolute_difference_as_percent_of_the_mean_size": 4.4, "mean_absolute_difference_in_changes_between_members_as_percent_of_their_mean_size": 7.4}, "RPBE against r²SCAN+rVV10": {"on_each_member's_sign": {"agree": 7, "disagree": 0, "too_close_to_tell": 1}, "on_each_pair's_order": {"agree": 28, "disagree": 0}, "mean_difference": 0.00625, "mean_absolute_difference_as_percent_of_the_mean_size": 16.9, "mean_absolute_difference_in_changes_between_members_as_percent_of_their_mean_size": 24.9}}}, {"quantity": "the largest rise on the whole way from the reactants to the products, any desorption included, in eV", "methods_and_checks": ["Plane-wave PAW DFT on slabs in VASP 6.6.1, with no zero-point terms. A learned potential proposed the structures, r²SCAN+rVV10 converged them, and any other method is a single point on those. This sort of step hasn't been checked against measurements. Where 17 saddles from the same search were set against experiments, mostly for small molecules on silicon and metals, r²SCAN+rVV10's energy from the gas was off by 0.38 eV on average (70% of their mean size), and too low in 16. These checks, and any counts of repeated searches, are from calculations in our DFT code, another code. The quickest 26 of 28 steps that were searched afresh in both codes had the same sort of outcome, though in one a search found only a part of the path. Their r²SCAN+rVV10 barriers and other energies differed by a mean 0.018 eV (under 2%), and by at most 0.05 eV but for two reaction energies (0.13 and 0.28 eV), whose searches probably found different products. The other 2 weren't compared. RPBE has no dispersion term, so can put a state that dispersion binds, as it does a large adsorbed molecule, far too high. The methods' agreement is therefore also counted without it."], "members": [{"member": "bare Cu₂O(111); Cu and OH", "note": "Its own record lists a doubt. Its path starts after some of the surface's atoms have changed their bonds, whose barrier wasn't calculated.", "r²SCAN+rVV10": 0.37, "HSE06-D3(BJ)": 0.45, "rev-vdW-DF2": 0.28, "RPBE": 0.01}, {"member": "bare MgO(100); Mg and OH", "note": "Once what leaves is taken away, Cl97 moves by 2.5 Å and bonds to Mg69, Mg66 and Mg65. No path with both motions was calculated, and one may rise higher.", "r²SCAN+rVV10": 1.35, "HSE06-D3(BJ)": 1.19, "rev-vdW-DF2": 1.26, "RPBE": 0.96}, {"member": "bare amorphous Al₂O₃; Al and OH", "note": "Its own record lists a doubt. It counts from the gas bound at another site. It's at O71, which its earlier steps chose, so other members may be at other sites of the glass. Once what leaves is taken away, Cl102 moves by 2.0 Å and bonds to Al88. No path with both motions was calculated, and one may rise higher.", "r²SCAN+rVV10": 0.97, "HSE06-D3(BJ)": 0.82, "rev-vdW-DF2": 0.96, "RPBE": 0.66}, {"member": "bare bixbyite In₂O₃(111); In and OH", "note": "No path was found."}, {"member": "bare bixbyite Y₂O₃(111); Y and OH", "note": "Its own record lists a doubt. It counts from the gas bound at another site. It counts from an adsorbed form off the path, and 0.34 eV of it in r²SCAN+rVV10 is only the rise from there to the path's start.", "r²SCAN+rVV10": 0.81, "HSE06-D3(BJ)": 0.77, "rev-vdW-DF2": 0.82, "RPBE": 0.77}, {"member": "bare hexagonal La₂O₃(0001); La and OH", "note": "No path was found."}, {"member": "bare monoclinic ZrO₂(001); Zr and OH", "note": "Its own record lists a doubt. It counts from a form of the surface 0.24 eV below the prepared one. Once what leaves is taken away, Cl97 moves by 2.1 Å and bonds to Zr81. No path with both motions was calculated, and one may rise higher.", "r²SCAN+rVV10": 0.51, "HSE06-D3(BJ)": 0.51, "rev-vdW-DF2": 0.44, "RPBE": 0.48}, {"member": "bare rutile GeO₂(110); Ge and OH", "note": "Its own record lists a doubt. In r²SCAN+rVV10 its surface after the step lies 0.99 eV above the lowest product found, so a better way to the gas may need up to that much less.", "r²SCAN+rVV10": 2.28, "HSE06-D3(BJ)": 2.07, "rev-vdW-DF2": 2.01, "RPBE": 1.27}, {"member": "bare rutile SnO₂(110); Sn and OH", "note": "No saddle was found. Its own record lists a doubt. In r²SCAN+rVV10 its surface after the step lies 1.01 eV above the lowest product found, so a better way to the gas may need up to that much less.", "r²SCAN+rVV10": 2.27, "HSE06-D3(BJ)": 2.09, "rev-vdW-DF2": 2.01, "RPBE": 1.38}, {"member": "bare wurtzite ZnO(10-10); Zn and OH", "note": "No path was found."}, {"member": "bare α-Al₂O₃(1-102); Al and OH", "note": "Its own record lists a doubt. Its path starts after some of the surface's atoms have changed their bonds, whose barrier wasn't calculated. Once what leaves is taken away, Cl151 moves by 2.2 Å and bonds to Al131. No path with both motions was calculated, and one may rise higher.", "r²SCAN+rVV10": 1.9, "HSE06-D3(BJ)": 1.69, "rev-vdW-DF2": 1.71, "RPBE": 1.05}, {"member": "bare β-Ga₂O₃(010); Ga and OH", "note": "Its own record lists a doubt. Once what leaves is taken away, Cl123 moves by 1.6 Å and bonds to Ga103. No path with both motions was calculated, and one may rise higher.", "r²SCAN+rVV10": 1.44, "HSE06-D3(BJ)": 1.32, "rev-vdW-DF2": 1.24, "RPBE": 0.71}], "agreement": {"margin": 0.03, "all methods but RPBE": {"on_each_member's_sign": {"agree": 9, "disagree": 0}, "on_each_pair's_order": {"agree": 34, "disagree": 0, "too_close_to_tell": 2}}, "all methods": {"on_each_member's_sign": {"agree": 8, "disagree": 0, "too_close_to_tell": 1}, "on_each_pair's_order": {"agree": 32, "disagree": 3, "too_close_to_tell": 1}}, "HSE06-D3(BJ) against r²SCAN+rVV10": {"on_each_member's_sign": {"agree": 9, "disagree": 0}, "on_each_pair's_order": {"agree": 35, "disagree": 0, "too_close_to_tell": 1}, "mean_difference": -0.11, "mean_absolute_difference_as_percent_of_the_mean_size": 9.7, "mean_absolute_difference_in_changes_between_members_as_percent_of_their_mean_size": 13.6}, "rev-vdW-DF2 against r²SCAN+rVV10": {"on_each_member's_sign": {"agree": 9, "disagree": 0}, "on_each_pair's_order": {"agree": 34, "disagree": 0, "too_close_to_tell": 2}, "mean_difference": -0.13, "mean_absolute_difference_as_percent_of_the_mean_size": 10.0, "mean_absolute_difference_in_changes_between_members_as_percent_of_their_mean_size": 14.3}, "RPBE against r²SCAN+rVV10": {"on_each_member's_sign": {"agree": 8, "disagree": 0, "too_close_to_tell": 1}, "on_each_pair's_order": {"agree": 32, "disagree": 3, "too_close_to_tell": 1}, "mean_difference": -0.512, "mean_absolute_difference_as_percent_of_the_mean_size": 38.7, "mean_absolute_difference_in_changes_between_members_as_percent_of_their_mean_size": 50.9}}}, {"quantity": "the saddle's energy from the gas, in eV", "methods_and_checks": ["Plane-wave PAW DFT on slabs in VASP 6.6.1, with no zero-point terms. A learned potential proposed the structures, r²SCAN+rVV10 converged them, and any other method is a single point on those. This sort of step hasn't been checked against measurements. Where 17 saddles from the same search were set against experiments, mostly for small molecules on silicon and metals, r²SCAN+rVV10's energy from the gas was off by 0.38 eV on average (70% of their mean size), and too low in 16. These checks, and any counts of repeated searches, are from calculations in our DFT code, another code. The quickest 26 of 28 steps that were searched afresh in both codes had the same sort of outcome, though in one a search found only a part of the path. Their r²SCAN+rVV10 barriers and other energies differed by a mean 0.018 eV (under 2%), and by at most 0.05 eV but for two reaction energies (0.13 and 0.28 eV), whose searches probably found different products. The other 2 weren't compared. RPBE has no dispersion term, so can put a state that dispersion binds, as it does a large adsorbed molecule, far too high. The methods' agreement is therefore also counted without it."], "members": [{"member": "bare Cu₂O(111); Cu and OH", "note": "Its own record lists a doubt. Its path starts after some of the surface's atoms have changed their bonds, whose barrier wasn't calculated.", "r²SCAN+rVV10": -0.46, "HSE06-D3(BJ)": -0.53, "rev-vdW-DF2": -0.41, "RPBE": -0.01}, {"member": "bare MgO(100); Mg and OH", "r²SCAN+rVV10": 0.28, "HSE06-D3(BJ)": 0.27, "rev-vdW-DF2": 0.33, "RPBE": 0.65}, {"member": "bare amorphous Al₂O₃; Al and OH", "note": "Its own record lists a doubt. It's at O71, which its earlier steps chose, so other members may be at other sites of the glass.", "r²SCAN+rVV10": 0.02, "HSE06-D3(BJ)": 0.04, "rev-vdW-DF2": 0.08, "RPBE": 0.51}, {"member": "bare bixbyite In₂O₃(111); In and OH", "note": "No path was found."}, {"member": "bare bixbyite Y₂O₃(111); Y and OH", "note": "Its own record lists a doubt.", "r²SCAN+rVV10": 0.12, "HSE06-D3(BJ)": 0.08, "rev-vdW-DF2": 0.19, "RPBE": 0.59}, {"member": "bare hexagonal La₂O₃(0001); La and OH", "note": "No path was found."}, {"member": "bare monoclinic ZrO₂(001); Zr and OH", "note": "Its own record lists a doubt. It counts from a form of the surface 0.24 eV below the prepared one.", "r²SCAN+rVV10": -0.24, "HSE06-D3(BJ)": -0.3, "rev-vdW-DF2": -0.17, "RPBE": 0.22}, {"member": "bare rutile GeO₂(110); Ge and OH", "note": "Its own record lists a doubt.", "r²SCAN+rVV10": -0.5, "HSE06-D3(BJ)": -0.43, "rev-vdW-DF2": -0.41, "RPBE": 0.26}, {"member": "bare rutile SnO₂(110); Sn and OH", "note": "A path with no barrier was found."}, {"member": "bare wurtzite ZnO(10-10); Zn and OH", "note": "No path was found."}, {"member": "bare α-Al₂O₃(1-102); Al and OH", "note": "Its own record lists a doubt. Its path starts after some of the surface's atoms have changed their bonds, whose barrier wasn't calculated.", "r²SCAN+rVV10": 0.09, "HSE06-D3(BJ)": 0.07, "rev-vdW-DF2": 0.15, "RPBE": 0.6}, {"member": "bare β-Ga₂O₃(010); Ga and OH", "note": "Its own record lists a doubt.", "r²SCAN+rVV10": -0.19, "HSE06-D3(BJ)": -0.09, "rev-vdW-DF2": -0.11, "RPBE": 0.34}], "agreement": {"margin": 0.03, "all methods but RPBE": {"on_each_member's_sign": {"agree": 7, "disagree": 0, "too_close_to_tell": 1}, "on_each_pair's_order": {"agree": 25, "disagree": 1, "too_close_to_tell": 2}}, "all methods": {"on_each_member's_sign": {"agree": 3, "disagree": 3, "too_close_to_tell": 2}, "on_each_pair's_order": {"agree": 24, "disagree": 2, "too_close_to_tell": 2}}, "HSE06-D3(BJ) against r²SCAN+rVV10": {"on_each_member's_sign": {"agree": 7, "disagree": 0, "too_close_to_tell": 1}, "on_each_pair's_order": {"agree": 25, "disagree": 1, "too_close_to_tell": 2}, "mean_difference": -0.00125, "mean_absolute_difference_as_percent_of_the_mean_size": 20.5, "mean_absolute_difference_in_changes_between_members_as_percent_of_their_mean_size": 21.2}, "rev-vdW-DF2 against r²SCAN+rVV10": {"on_each_member's_sign": {"agree": 7, "disagree": 0, "too_close_to_tell": 1}, "on_each_pair's_order": {"agree": 26, "disagree": 0, "too_close_to_tell": 2}, "mean_difference": 0.0663, "mean_absolute_difference_as_percent_of_the_mean_size": 27.9, "mean_absolute_difference_in_changes_between_members_as_percent_of_their_mean_size": 4.9}, "RPBE against r²SCAN+rVV10": {"on_each_member's_sign": {"agree": 3, "disagree": 3, "too_close_to_tell": 2}, "on_each_pair's_order": {"agree": 25, "disagree": 2, "too_close_to_tell": 1}, "mean_difference": 0.505, "mean_absolute_difference_as_percent_of_the_mean_size": 212.6, "mean_absolute_difference_in_changes_between_members_as_percent_of_their_mean_size": 34.5}}}, {"quantity": "the adsorption energy, in eV", "methods_and_checks": ["Plane-wave PAW DFT on slabs in VASP 6.6.1, with no zero-point terms. A learned potential proposed the structures, r²SCAN+rVV10 converged them, and any other method is a single point on those. This sort of step hasn't been checked against measurements. Where 17 saddles from the same search were set against experiments, mostly for small molecules on silicon and metals, r²SCAN+rVV10's energy from the gas was off by 0.38 eV on average (70% of their mean size), and too low in 16. These checks, and any counts of repeated searches, are from calculations in our DFT code, another code. The quickest 26 of 28 steps that were searched afresh in both codes had the same sort of outcome, though in one a search found only a part of the path. Their r²SCAN+rVV10 barriers and other energies differed by a mean 0.018 eV (under 2%), and by at most 0.05 eV but for two reaction energies (0.13 and 0.28 eV), whose searches probably found different products. The other 2 weren't compared. RPBE has no dispersion term, so can put a state that dispersion binds, as it does a large adsorbed molecule, far too high. The methods' agreement is therefore also counted without it."], "members": [{"member": "bare Cu₂O(111); Cu and OH", "note": "Its own record lists a doubt. Its path starts after some of the surface's atoms have changed their bonds, whose barrier wasn't calculated.", "r²SCAN+rVV10": -0.47, "HSE06-D3(BJ)": -0.54, "rev-vdW-DF2": -0.41, "RPBE": 0.01}, {"member": "bare MgO(100); Mg and OH", "r²SCAN+rVV10": -0.77, "HSE06-D3(BJ)": -0.78, "rev-vdW-DF2": -0.68, "RPBE": -0.31}, {"member": "bare amorphous Al₂O₃; Al and OH", "note": "Its own record lists a doubt. It's at O71, which its earlier steps chose, so other members may be at other sites of the glass.", "r²SCAN+rVV10": -0.57, "HSE06-D3(BJ)": -0.56, "rev-vdW-DF2": -0.57, "RPBE": -0.14}, {"member": "bare bixbyite In₂O₃(111); In and OH", "r²SCAN+rVV10": -0.61, "HSE06-D3(BJ)": -0.59, "rev-vdW-DF2": -0.49, "RPBE": -0.02}, {"member": "bare bixbyite Y₂O₃(111); Y and OH", "note": "Its own record lists a doubt.", "r²SCAN+rVV10": -0.69, "HSE06-D3(BJ)": -0.7, "rev-vdW-DF2": -0.62, "RPBE": -0.18}, {"member": "bare monoclinic ZrO₂(001); Zr and OH", "note": "Its own record lists a doubt. It counts from a form of the surface 0.24 eV below the prepared one.", "r²SCAN+rVV10": -0.63, "HSE06-D3(BJ)": -0.61, "rev-vdW-DF2": -0.54, "RPBE": -0.01}, {"member": "bare rutile GeO₂(110); Ge and OH", "note": "Its own record lists a doubt.", "r²SCAN+rVV10": -0.59, "HSE06-D3(BJ)": -0.55, "rev-vdW-DF2": -0.5, "RPBE": 0.08}, {"member": "bare α-Al₂O₃(1-102); Al and OH", "note": "Its own record lists a doubt. Its path starts after some of the surface's atoms have changed their bonds, whose barrier wasn't calculated.", "r²SCAN+rVV10": -0.91, "HSE06-D3(BJ)": -0.88, "rev-vdW-DF2": -0.8, "RPBE": -0.24}, {"member": "bare β-Ga₂O₃(010); Ga and OH", "note": "Its own record lists a doubt.", "r²SCAN+rVV10": -0.34, "HSE06-D3(BJ)": -0.29, "rev-vdW-DF2": -0.26, "RPBE": 0.05}], "agreement": {"margin": 0.03, "all methods but RPBE": {"on_each_member's_sign": {"agree": 9, "disagree": 0}, "on_each_pair's_order": {"agree": 29, "disagree": 1, "too_close_to_tell": 6}}, "all methods": {"on_each_member's_sign": {"agree": 4, "disagree": 2, "too_close_to_tell": 3}, "on_each_pair's_order": {"agree": 25, "disagree": 4, "too_close_to_tell": 7}}, "HSE06-D3(BJ) against r²SCAN+rVV10": {"on_each_member's_sign": {"agree": 9, "disagree": 0}, "on_each_pair's_order": {"agree": 30, "disagree": 0, "too_close_to_tell": 6}, "mean_difference": 0.00889, "mean_absolute_difference_as_percent_of_the_mean_size": 4.7, "mean_absolute_difference_in_changes_between_members_as_percent_of_their_mean_size": 20.8}, "rev-vdW-DF2 against r²SCAN+rVV10": {"on_each_member's_sign": {"agree": 9, "disagree": 0}, "on_each_pair's_order": {"agree": 31, "disagree": 1, "too_close_to_tell": 4}, "mean_difference": 0.0789, "mean_absolute_difference_as_percent_of_the_mean_size": 12.7, "mean_absolute_difference_in_changes_between_members_as_percent_of_their_mean_size": 19.7}, "RPBE against r²SCAN+rVV10": {"on_each_member's_sign": {"agree": 4, "disagree": 2, "too_close_to_tell": 3}, "on_each_pair's_order": {"agree": 26, "disagree": 4, "too_close_to_tell": 6}, "mean_difference": 0.536, "mean_absolute_difference_as_percent_of_the_mean_size": 86.4, "mean_absolute_difference_in_changes_between_members_as_percent_of_their_mean_size": 65.6}}}, {"quantity": "the reaction energy, in eV", "methods_and_checks": ["Plane-wave PAW DFT on slabs in VASP 6.6.1, with no zero-point terms. A learned potential proposed the structures, r²SCAN+rVV10 converged them, and any other method is a single point on those. This sort of step hasn't been checked against measurements. Where 17 saddles from the same search were set against experiments, mostly for small molecules on silicon and metals, r²SCAN+rVV10's energy from the gas was off by 0.38 eV on average (70% of their mean size), and too low in 16. These checks, and any counts of repeated searches, are from calculations in our DFT code, another code. The quickest 26 of 28 steps that were searched afresh in both codes had the same sort of outcome, though in one a search found only a part of the path. Their r²SCAN+rVV10 barriers and other energies differed by a mean 0.018 eV (under 2%), and by at most 0.05 eV but for two reaction energies (0.13 and 0.28 eV), whose searches probably found different products. The other 2 weren't compared. RPBE has no dispersion term, so can put a state that dispersion binds, as it does a large adsorbed molecule, far too high. The methods' agreement is therefore also counted without it."], "members": [{"member": "bare Cu₂O(111); Cu and OH", "note": "Its own record lists a doubt. Its path starts after some of the surface's atoms have changed their bonds, whose barrier wasn't calculated. It's to the lowest product found, which is at another bond or site than the path. The path's own is -1.06 eV in r²SCAN+rVV10. The lowest product also has Cu80–Cu88 formed, and Cu59–Cu80, Cu80–Cu87 and Cu80–Cu92 parted, which its energy includes.", "r²SCAN+rVV10": -1.06, "HSE06-D3(BJ)": -0.85, "rev-vdW-DF2": -1.0, "RPBE": -0.98}, {"member": "bare MgO(100); Mg and OH", "note": "It's to the lowest product found. The path's own is +0.58 eV in r²SCAN+rVV10. The lowest product also has Mg65–Cl97, Mg66–Cl97 and Mg69–Cl97 formed, which its energy includes.", "r²SCAN+rVV10": 0.51, "HSE06-D3(BJ)": 0.36, "rev-vdW-DF2": 0.5, "RPBE": 0.41}, {"member": "bare amorphous Al₂O₃; Al and OH", "note": "Its own record lists a doubt. It's at O71, which its earlier steps chose, so other members may be at other sites of the glass.", "r²SCAN+rVV10": 0.4, "HSE06-D3(BJ)": 0.27, "rev-vdW-DF2": 0.39, "RPBE": 0.38}, {"member": "bare bixbyite In₂O₃(111); In and OH", "r²SCAN+rVV10": -0.43, "HSE06-D3(BJ)": -0.58, "rev-vdW-DF2": -0.4, "RPBE": -0.3}, {"member": "bare bixbyite Y₂O₃(111); Y and OH", "note": "Its own record lists a doubt.", "r²SCAN+rVV10": -0.4, "HSE06-D3(BJ)": -0.53, "rev-vdW-DF2": -0.34, "RPBE": -0.27}, {"member": "bare hexagonal La₂O₃(0001); La and OH", "note": "Its own record lists a doubt.", "r²SCAN+rVV10": -0.68, "HSE06-D3(BJ)": -0.88, "rev-vdW-DF2": -0.6, "RPBE": -0.49}, {"member": "bare monoclinic ZrO₂(001); Zr and OH", "note": "Its own record lists a doubt. It counts from a form of the surface 0.24 eV below the prepared one.", "r²SCAN+rVV10": -0.14, "HSE06-D3(BJ)": -0.25, "rev-vdW-DF2": -0.12, "RPBE": -0.11}, {"member": "bare rutile GeO₂(110); Ge and OH", "note": "Its own record lists a doubt. It's to the lowest product found. The path's own is +1.63 eV in r²SCAN+rVV10.", "r²SCAN+rVV10": 0.64, "HSE06-D3(BJ)": 0.5, "rev-vdW-DF2": 0.57, "RPBE": 0.63}, {"member": "bare rutile SnO₂(110); Sn and OH", "note": "Its own record lists a doubt. It's to the lowest product found. The path's own is +1.17 eV in r²SCAN+rVV10.", "r²SCAN+rVV10": 0.16, "HSE06-D3(BJ)": 0.02, "rev-vdW-DF2": 0.12, "RPBE": 0.19}, {"member": "bare wurtzite ZnO(10-10); Zn and OH", "r²SCAN+rVV10": -0.3, "HSE06-D3(BJ)": -0.42, "rev-vdW-DF2": -0.28, "RPBE": -0.21}, {"member": "bare α-Al₂O₃(1-102); Al and OH", "note": "Its own record lists a doubt. Its path starts after some of the surface's atoms have changed their bonds, whose barrier wasn't calculated.", "r²SCAN+rVV10": 0.99, "HSE06-D3(BJ)": 0.81, "rev-vdW-DF2": 0.92, "RPBE": 0.81}, {"member": "bare β-Ga₂O₃(010); Ga and OH", "note": "Its own record lists a doubt.", "r²SCAN+rVV10": 0.02, "HSE06-D3(BJ)": -0.08, "rev-vdW-DF2": 0.03, "RPBE": 0.11}], "agreement": {"margin": 0.03, "all methods but RPBE": {"on_each_member's_sign": {"agree": 10, "disagree": 0, "too_close_to_tell": 2}, "on_each_pair's_order": {"agree": 64, "disagree": 0, "too_close_to_tell": 2}}, "all methods": {"on_each_member's_sign": {"agree": 10, "disagree": 1, "too_close_to_tell": 1}, "on_each_pair's_order": {"agree": 63, "disagree": 0, "too_close_to_tell": 3}}, "HSE06-D3(BJ) against r²SCAN+rVV10": {"on_each_member's_sign": {"agree": 10, "disagree": 0, "too_close_to_tell": 2}, "on_each_pair's_order": {"agree": 64, "disagree": 0, "too_close_to_tell": 2}, "mean_difference": -0.112, "mean_absolute_difference_as_percent_of_the_mean_size": 30.7, "mean_absolute_difference_in_changes_between_members_as_percent_of_their_mean_size": 12.2}, "rev-vdW-DF2 against r²SCAN+rVV10": {"on_each_member's_sign": {"agree": 11, "disagree": 0, "too_close_to_tell": 1}, "on_each_pair's_order": {"agree": 65, "disagree": 0, "too_close_to_tell": 1}, "mean_difference": 0.00667, "mean_absolute_difference_as_percent_of_the_mean_size": 8.4, "mean_absolute_difference_in_changes_between_members_as_percent_of_their_mean_size": 8.2}, "RPBE against r²SCAN+rVV10": {"on_each_member's_sign": {"agree": 11, "disagree": 0, "too_close_to_tell": 1}, "on_each_pair's_order": {"agree": 64, "disagree": 0, "too_close_to_tell": 2}, "mean_difference": 0.0383, "mean_absolute_difference_as_percent_of_the_mean_size": 18.8, "mean_absolute_difference_in_changes_between_members_as_percent_of_their_mean_size": 17.0}}}]}